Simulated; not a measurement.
{"formula": "CaNiGe", "space_group": "P4/nmm", "property": "relaxed structure and formation energy", "method": {"name": "r²SCAN", "program": "dft", "known_error": "On alloys and other crystals with few anions or none in our tests, it missed measured formation enthalpies by 0.05 eV per atom and volumes by 1.5% on average."}, "notes": ["A learned potential took the relaxation's first steps, and DFT finished it. No distortion of lower symmetry was looked for, except any that an order of spins or orbitals brings, so the crystal may be unstable against one.", "The hull is built from a list of measured and predicted phases of these elements, in the same method. Most of those were relaxed by a learned potential and then loosely by DFT, which in a few left the potential's cell as it was.", "In our tests the cohesive energies of 22 transition metals missed by 0.4 eV per atom on average, and a compound carries its elements' errors in proportion.", "The states at the Fermi level are averaged over about 0.1 eV.", "The formation energy is relative to fcc Ca, ferromagnetic fcc Ni and diamond Ge.", "A real form can lie above another if it is made at high pressure or temperature. DFT can also misrank two forms, as r²SCAN puts rutile above anatase, and hcp Co above bcc."], "structure": {"origin_choice": 2, "cell": {"a": 4.161, "c": 6.606}, "sites": [["Ca", "2c", 0.25, 0.25, 0.3202], ["Ni", "2a", 0.75, 0.25, 0], ["Ge", "2c", 0.25, 0.25, 0.816]], "relaxed_in": "r²SCAN", "before_relaxation": {"source": "a calculated one from the Materials Project", "space_group": "P4/nmm", "origin_choice": 2, "cell": {"a": 4.154, "c": 6.638}, "sites": [["Ca", "2c", 0.25, 0.25, 0.3205], ["Ni", "2a", 0.75, 0.25, 0], ["Ge", "2c", 0.25, 0.25, 0.8151]]}}, "values": {"formation_energy_eV_per_atom": -0.564, "energy_above_hull_meV_per_atom": 22, "cohesive_energy_eV_per_atom": 4.1, "band_gap_eV": 0.0, "states_at_fermi_level_per_eV_per_atom": 0.69, "unenhanced_sommerfeld_coefficient_mJ_per_K2_per_mol_of_atoms": 1.64, "density_g_per_cm3": 4.98, "volume_Å3_per_atom": 19.06, "magnetic_order": "none", "dimensions_of_bonding": 3, "is_polar": false, "nearest_neighbours_Å": {"Ni–Ge": 2.41, "Ca–Ni": 2.97}, "neighbours": {"Ca": "4 Ni at 2.97 Å, 6 Ge (4 at 3.08, 1 at 3.28 and 1 at 3.33 Å) and 4 Ca at 3.78 Å", "Ni": "4 Ge at 2.41 Å, 4 Ni at 2.94 Å and 4 Ca at 2.97 Å", "Ge": "4 Ni at 2.41 Å and 6 Ca (4 at 3.08, 1 at 3.28 and 1 at 3.33 Å)"}, "shortest_distances_of_other_pairs_Å": {"Ge–Ge": 3.82}, "lowest_mixture_of_other_formulas": [{"formula": "Ca3Ni4Ge4", "space_group": "I-43m", "share_of_atoms": 0.524, "formation_energy_eV_per_atom": -0.574, "structure_is_from": "Alexandria"}, {"formula": "Ca2Ni3Ge2", "space_group": "Pmma", "share_of_atoms": 0.333, "formation_energy_eV_per_atom": -0.512, "structure_is_from": "the Materials Project"}, {"formula": "Ca2Ge", "space_group": "Pnma", "share_of_atoms": 0.143, "formation_energy_eV_per_atom": -0.723, "structure_is_from": "the Materials Project"}], "energy_above_that_mixture_meV_per_atom": 11}, "notes_on_the_results": {"notes": ["The crystal lies 22 meV per atom above another structure of this formula, one from Alexandria in space group P2_1/c. That structure has a formation energy of −0.585 eV per atom and 19.2 Å³ per atom, and is listed with 12 atoms in its primitive cell. On its own mesh of k-points, that structure's gap is zero in r²SCAN.", "The relaxed crystal is itself among the listed phases, one from the Materials Project, and the Materials Project or the COD lists a sample in its space group.", "No lower state came from starting with parallel or opposed spins."]}, "run_times": {"relaxation_and_ground_state": ["r²SCAN single point, 11 runs: from 3 s (6 atoms, 288 k-points, light settings) to 26 s (12 atoms, 144 k-points, spin-polarised, light settings) on 4 vCPUs (AMD EPYC), summing to 2.8 min.", "r²SCAN single point (12 atoms, 144 k-points, spin-polarised, light settings): 13 s on 16 vCPUs (AMD EPYC).", "r²SCAN relaxation (6 atoms, 384 k-points, 4 steps): 16 s on 4 vCPUs (AMD EPYC).", "r²SCAN single point with band energies (6 atoms, 384 k-points, bands at 186 k-points): 10 s on 4 vCPUs (AMD EPYC).", "Together these used 16 vCPU-minutes."]}}